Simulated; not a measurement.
{"film": "Ir", "face": "Ir(111)", "precursor": "Ir(CH2CHCH2)3", "co_reactants": ["H2O"], "about": "A calculated cycle of thermal atomic layer deposition (ALD), in growth on one face of the film itself, so it says nothing of nucleation on another material. Its values are calculated, and use a measurement only where they say so. The precursor and the process may never have been tried, and volatility wasn't calculated. * marks an adsorbed species, (g) a gas and (s) a solid. Formulas show which atoms are joined, and no multiple bonds.", "caveat": "In rev-vdW-DF2's tests of this slab with Cl, CO and an adatom, a finer k-mesh than the energies' moved an energy of adsorption by up to 0.02 eV (1.0%), a wider cell (where the site was the same) by 0.05 eV (2.3%), and more held layers by 0.06 eV (2.9%), where the percentages are of those energies' mean size.", "series": ["Thermal ALD on Ir(111) with H2O, in which the metal's precursor changes", "Thermal ALD on Ir(111) from Ir(CH2CHCH2)3, in which the co-reactant changes", "Thermal ALD from Ir(CH2CHCH2)3 and H2O, in which the film or its face changes"], "conditions": "Ir(CH2CHCH2)3 at 10 Pa for 2 s, then H2O at 100 Pa for 10 s, each followed by 5 s in vacuum.", "method": {"slab": "The slab was cut from the crystal at rev-vdW-DF2's lattice (a = 3.859 Å), and is 11.1 Å thick, with its lowest 67% of atoms held.", "dft": "Plane-wave PAW DFT in our DFT code. Each adsorbed fragment and each step was calculated alone on a slab about 11 to 14 Å wide. Learned potentials proposed poses and paths, and rev-vdW-DF2 gave the structures and the adsorbates' harmonic vibrations. r²SCAN+rVV10, optB88-vdW and RPBE are single points on those. optB88-vdW is close kin to rev-vdW-DF2, so their agreement shows little. RPBE has no dispersion, and can leave a molecule unbound on those structures, which acts as a false barrier to its landing, so its kinetics means little for bulky precursors.", "network": "The steps were listed by rule: the loss of each ligand, the scissions of small fragments, chosen transfers of H and of ligands, and the ways to volatile products. A step outside that list may be faster. A metal complex or silane that any of our cycles doses is taken only in the pose in which it lands, even where a step makes it on the face. Some have a form that is lower by 0.2 to about 2 eV, so such a step can be far too slow. A larger ligand breaks down only by the one or two routes that a rough search with the learned potential PET-MAD found easiest, and takes H in one order. That choice matters: for one Ru precursor, adding other cycles' carbon fragments cut the growth 7 to 600 times, and the precursor's own deposition thousands of times.", "rates": "Harmonic transition-state theory, on the adsorbates' own modes less a saddle's lowest, with those under 50 cm⁻¹ raised to that, and ideal gases with their full entropy. There's no tunnelling, and equivalent paths count once. Diffusion and a molecule's landing in its adsorbed state are assumed to have no barrier. An atom joins or leaves a solid, with no barrier, as a bare adatom. On a flat face a lone one usually lies well above the solid, so the last ligand may leave more easily at a real step or island. A metal atom can also do so with one of the face's O, as at a kink, and in a further run with one halogen. Either can give etching, which may or may not be real. Where DFT's layers of a compound film's own elements, or of Al or Zn, gather into islands, atoms also pass straight between those and the solids, which can speed etching as well as growth, though a step's values are a lone adatom's. Other atoms first have to leave theirs.", "simulation": "Our own mean-field rate equations, with 15 sites a nm² and nothing fitted to measurements, ran from the clean face for up to 100 cycles. Residues can go on building up for thousands, so even a growth that isn't marked as still changing may later fall, or stop. By-products never return, one with a metal, Si or B but no C or H leaves no faster than its vapour pressure in that functional allows (where it isn't also a reactant, and the calculated solids and 100 Pa of O2 can make it up; RPBE's is often many powers of ten above the others', and can give false etching), and the face keeps its structure. In a cycle, residues stay on top and block the face, and a solid that their chemical potentials favour is only noted. The precursor was also run by itself, on the steps that all its cycles on this face share, and once more with its metal's carbides, nitrides, oxides and phosphides free to grow and one atomic layer of the film within reach. Any carbon of its own can also become graphite, with no barrier, in a third such run, and in no other. In those three its own O, and its N except on a nitride, are crowded as its other fragments are. No other solid has a surface of its own, so the model can miss the growth of an oxide that ends a real window. The cycles ended sooner only where they repeated exactly, or were very slow to integrate. Any others are marked as still changing if their deposit varied by over 5% plus 0.005 atoms a nm² in the last 30, unless they swing. A swing's mean can depend on the time steps. Bare foreign adatoms that are under 1e-20 a site name no solid, unless the face also holds islands of them, or bare carbon chains.", "crowding": "A fragment's binding weakens as in DFT's layers of it, or of one with the same two or more atoms other than H, and steeply beyond the densest, which a small cell can make too sharp for a large ligand. Any other, and NH3, is raised by the layer's spreading pressure times its van der Waals footprint, and if it's volatile by at most its binding. Any attraction in DFT's layers is left out, unless single atoms gather into islands. A gas with a calculated vapour pressure counts as volatile above 1e-4 Pa, a sharp switch that can itself start or stop the growth. Only this cycle's own layers lend their curves, so another cycle on this face may crowd the same fragment differently. A molecule that may lie on top of the layer takes almost no room, so one that evaporates slowly can pile up past a layer. A metal complex's saddle is raised as its reactants are, and any other by the mean of its two sides. There are no hydrogen bonds between unlike species, so NH3 and H2O are hindered too much. In 5678 of our rev-vdW-DF2 calculations of a fragment or a saddle in a layer of another, made after this rule was chosen, the mean rise was 0.52 eV, and 0.80 eV by this rule, whose mean error was 0.50 eV (77% of the rises' mean size). 40% of those layers were of O, CO, Cl or F, and 75% on pure metals. A full layer can jam, since a step's products need their whole size in it, which can give a false lack of growth. Growth can be very sensitive to those sizes: making one residue 7% smaller cut one cycle's a hundredfold, and giving fragments that differ only in H their own sizes, in place of one, moved some onsets by over 200 K, in several functionals alike. The model also assumes that H crowds only H, that bare metal atoms crowd only each other, that a co-reactant's own O, N, halogen, Si, B, Al or Zn species crowd only each other (but for O beside a halide or oxide precursor), and that all the rest crowd each other. In DFT's layers those groups do crowd each other. The assumption stands in for a real layer's defects and for reactions on top of it, so the groups' amounts can add up to more than a real face holds. One further run has a single group. Where a layer was calculated in two cells, and its lone fragment binds more strongly in the wider one than in the narrower, that gain is left out, as is any smaller repulsion."}, "checks_against_measurements": ["This model missed our pass mark against published processes (70% of each outcome right, and temperatures within 50 K, better than guessing their median and 75% in order). So did an earlier version, whose cases guided its changes. It ran at its own doses, on flat faces, and is fitted to no case, but wasn't built blind to any. Growth counted, self-limited or not, at any temperature that the paper tried, unless one foreign solid stayed favoured. The figures are rev-vdW-DF2's. Its new cases are too few for a pass. Of 6 processes that grew the metal, it grew it in 3, but all of those are just old cases with one more dose. In 6 that grew an oxide or a nitride, it grew no metal, but nothing else either. For 7 precursors, its temperatures of decomposition were a mean 219 K from the published ones (42% of the absolute temperature; +162 K with its sign), or 120 K (23%; +40 K) if their carbon can become graphite, against 85 K for guessing their median. Many of the published ones are only upper bounds, and one is disputed. On the old cases, which are no test of the changes, it grew the metal in 19 of the 24 that did (RPBE in 4, and rev-vdW-DF2 in 2 if every adsorbate crowds every other), and wrongly in 3 of the 11 that didn't. It was off by 78 K (16%; +58 K) in 18 lowest reported temperatures of growth, against 47 K for guessing, and by 267 K (50%; +255 K) in 8 of decomposition, or 126 K (24%; +37 K) with graphite, against 86 K. Temperatures outside 50 to 650 °C count as those ends, and without graphite 9 of the 15 precursors didn't decompose below 650 °C. Most of the processes that grew the metal burn the ligands of Ru, Rh or Ir, and none confirms the model's growth from a chloride, or of a silicide or an aluminide.", "Against the tabulated enthalpies of 26 whole reactions of 12 precursors (halides, carbonyls and RuO₄), for each molecule of precursor, the mean absolute error was 1.57 eV (47% of the mean size) in rev-vdW-DF2, 1.59 (47%) in r²SCAN+rVV10, 1.94 (57%) in optB88-vdW and 1.76 (52%) in RPBE. Every one was too far uphill in every method, so the methods' spread doesn't show this error. VASP repeated three of them in all but RPBE, and was a further 0.05 to 0.36 eV uphill (2% to 13% of the error). In rev-vdW-DF2, 93 differences between them of over 0.3 eV (5.1 on average) were 15% off, and 95% had the right sign. So rev-vdW-DF2 missed our pass mark (0.5 eV and 15%). For 3 that burn two precursors' ligands, the mean absolute error was 5.53 eV (8.9% of the mean size) in rev-vdW-DF2, 4.46 (7.1%) in r²SCAN+rVV10, 5.67 (9.1%) in optB88-vdW and 4.88 (7.8%) in RPBE. So rev-vdW-DF2 missed our pass mark (the same).", "Against 15 barriers of small molecules on Ru, Rh, Ir and NiAl, derived from measurements (three are those of functionals that match molecular beams, one of them RPBE), the mean absolute error was 0.41 eV (46% of the mean size) in rev-vdW-DF2, 0.50 (55%) in r²SCAN+rVV10, 0.35 (39%) in optB88-vdW and 0.16 (18%) in RPBE. On average rev-vdW-DF2 put the 7 from the gas 0.56 eV (77%) too low, the 5 splittings on the surface 0.29 eV (31%) too low and the 3 recombinations 0.28 eV (22%) too high. In rev-vdW-DF2, 29 differences between them of over 0.2 eV (0.87 on average) were 58% off, and 86% had the right sign. So rev-vdW-DF2 missed our pass mark (0.2 eV and 25%, with differences under 50% off and 85% right in sign). RPBE met it. Trends between faces are barely tested. No measured case had a halogen, a precursor or a large ligand, or was on Mo or a silicide.", "Against 9 binding energies of H, O and small molecules on Ru, Rh and Ir, derived from measurements, the mean absolute error was 0.33 eV (29% of the mean size) in rev-vdW-DF2, 0.49 (43%) in r²SCAN+rVV10, 0.33 (29%) in optB88-vdW and 0.29 (25%) in RPBE. In rev-vdW-DF2, all of them were too strong. RPBE's error is mostly that of NH₃ and two alkanes, which it binds too weakly or not at all. In rev-vdW-DF2, 7 differences between them of over 0.2 eV (0.61 on average) were 25% off, and 100% had the right sign. So rev-vdW-DF2 missed our pass mark (0.2 eV and 25%, with differences under 50% off and 85% right in sign). Trends between faces are barely tested. No measured case had a halogen, a precursor or a large ligand, or was on Mo or a compound."], "this_network": {"fragments": 51, "steps": {"with a saddle": 78, "with an estimated top": 4}, "layers": 11}, "how_steps_are_given": "Each functional's list is the reaction energy and the barrier (electronic, in eV), and log10 of the rate constant per second at 200, 300 and 400 °C. All are for the bare face, and count from reactants that lie apart, so crowding changes them. A rate is the constant times each reactant's coverage, and a landing's is for one site at its dose's pressure. The bonds and the prefactor are rev-vdW-DF2's, and the prefactor goes with the electronic barrier at 300 °C. The lists of fastest steps rank only scissions, chosen transfers and desorption, and not additions or most other reverse steps, which may be faster.", "cycle": {"simulation": "rev-vdW-DF2's at 325 °C", "outcome": "self-limited growth", "its last cycle's balance for each Ir atom, to two figures, without traces but with side reactions, which an endless supply of gas can make huge": "Ir(CH2CHCH2)3(g) + 17 H2O(g) → Ir(s) + 7.9 CO2(g) + 0.051 C2H2(g) + 0.98 CO(g) + 24 H2(g)", "route": "One closed route along that cycle's net flows, for one unit of Ir. Others run beside it, so its net reaction needn't be the balance.", "net": {"reaction": "Ir(CH2CHCH2)3(g) + 18 H2O(g) → Ir(s) + 9 CO2(g) + 51/2 H2(g)", "electronic energy, and free energy at 200, 300 and 400 °C with each gas at 1 bar, in eV": {"rev-vdW-DF2": [7.09, -5.28, -6.92, -8.64], "r²SCAN+rVV10": [9.1, -3.27, -4.92, -6.63], "optB88-vdW": [6.16, -6.21, -7.85, -9.57], "RPBE": [6.42, -5.95, -7.6, -9.31]}, "agreement": "The functionals agree on the sign at 300 °C, where they differ by up to 2.93 eV, or 43% of its mean size.", "by_other_methods": {"about": "Enthalpy at 298 K, partly from measurement. The gases and the solid's free atoms are in each method, in Gaussians, with rev-vdW-DF2's vibrations. The atoms condense by their elements' measured enthalpies of sublimation (CRC Handbook, 2000), and a compound forms from its elements in rev-vdW-DF2. It has no spin–orbit coupling, whose lowering of a heavy atom would put deposition further downhill. No rate or simulation uses it. Against the tabulated enthalpies of 12 reductions of gaseous halides and oxides by H₂, the mean absolute error was 0.46 eV (20% of the mean size) in ωB97M-V, 0.55 (23%) in ωB97M(2) and 0.35 (15%) in CCSD(T). So ωB97M-V missed our pass mark (0.5 eV and 15%). On the 26 reactions by which the slabs' methods were checked, the mean absolute error was 0.72 eV (21% of the mean size) in ωB97M-V, 0.85 (25%) in ωB97M(2) and 0.32 (9.4%) in CCSD(T). On the 3 that burn ligands, the mean absolute error was 1.68 eV (2.7% of the mean size) in ωB97M-V, 1.68 (2.7%) in ωB97M(2) and 0.32 (2.1%) in CCSD(T) (on the 1 that gave a value). No scored case had Rh or Ir.", "enthalpy_at_25_°C_eV": {"CCSD(T)": 6.6, "ωB97M-V": 6.42, "ωB97M(2)": 6.48}}}, "doses": [{"dose": "Ir(CH2CHCH2)3", "sum": "Ir(CH2CHCH2)3(g) → Ir(s) + 3 CHCHC* + 9/2 H2(g)", "steps": [{"step": "Ir(CH2CHCH2)3(g) → Ir(CH2CHCH2)3*", "rev-vdW-DF2": [-1.47, 0.0, 3.7, 3.6, 3.6], "r²SCAN+rVV10": [-1.8, 0.0, 3.7, 3.6, 3.6], "optB88-vdW": [-1.54, 0.0, 3.7, 3.6, 3.6], "RPBE": [0.05, 0.05, -2.1, -1.9, -1.8]}, {"step": "Ir(CH2CHCH2)3* → Ir(CH2CHCH2)2* + CH2CHCH2*", "note": "Its top isn't a converged saddle, but is held where a learned potential's was.", "rev-vdW-DF2": [-3.04, 0.26, 10.5, 10.9, 11.2], "r²SCAN+rVV10": [-3.44, 0.1, 12.3, 12.3, 12.4], "optB88-vdW": [-2.91, 0.38, 9.3, 9.9, 10.3], "RPBE": [-2.09, 1.09, 1.7, 3.6, 5.0], "log10_prefactor": 13.2}, {"step": "Ir(CH2CHCH2)2* → Ir(CH2CHCH2)(CH2CHCH)* + H*", "rev-vdW-DF2": [-0.34, 0.4, 9.6, 10.1, 10.5], "r²SCAN+rVV10": [-0.47, 0.34, 10.3, 10.7, 11.0], "optB88-vdW": [-0.29, 0.51, 8.4, 9.2, 9.7], "RPBE": [-0.25, 0.5, 8.5, 9.2, 9.8], "bonds_at_the_saddle": "C–H 1.48 Å", "log10_prefactor": 13.7}, {"step": "Ir(CH2CHCH2)(CH2CHCH)* → Ir(CH2CHCH2)* + CH2CHCH*", "rev-vdW-DF2": [0.07, 0.47, 8.6, 9.5, 10.1], "r²SCAN+rVV10": [0.1, 0.56, 7.7, 8.7, 9.5], "optB88-vdW": [0.12, 0.48, 8.5, 9.4, 10.1], "RPBE": [-0.21, 0.3, 10.5, 11.1, 11.5], "bonds_at_the_saddle": "Ir–C 2.75 Å", "log10_prefactor": 13.7}, {"step": "Ir(CH2CHCH2)* → Ir(CH2CHCH)* + H*", "rev-vdW-DF2": [0.27, 0.88, 4.0, 5.5, 6.5], "r²SCAN+rVV10": [0.2, 0.84, 4.5, 5.8, 6.8], "optB88-vdW": [0.33, 0.98, 3.0, 4.6, 5.7], "RPBE": [0.59, 1.18, 0.8, 2.8, 4.2], "bonds_at_the_saddle": "C–H 1.45 Å", "log10_prefactor": 13.2}, {"step": "Ir(CH2CHCH)* → Ir* + CH2CHCH*", "rev-vdW-DF2": [0.17, 0.84, 3.4, 4.9, 6.0], "r²SCAN+rVV10": [0.16, 0.88, 3.0, 4.6, 5.7], "optB88-vdW": [0.22, 0.88, 3.0, 4.6, 5.7], "RPBE": [0.46, 1.17, 0.0, 2.1, 3.6], "bonds_at_the_saddle": "Ir–C 2.78 Å", "log10_prefactor": 12.3}, {"step": "CH2CHCH2* → CH2CCH2* + H*", "rev-vdW-DF2": [-0.05, 0.4, 9.6, 10.1, 10.5], "r²SCAN+rVV10": [-0.11, 0.35, 10.1, 10.6, 10.9], "optB88-vdW": [0.02, 0.51, 8.5, 9.2, 9.7], "RPBE": [0.02, 0.49, 8.7, 9.4, 9.8], "bonds_at_the_saddle": "C–H 1.49 Å", "log10_prefactor": 13.6}, {"step": "CH2CCH2* → CH2CCH* + H*", "rev-vdW-DF2": [-0.16, 0.41, 9.6, 10.2, 10.6], "r²SCAN+rVV10": [-0.2, 0.37, 10.0, 10.5, 10.8], "optB88-vdW": [-0.1, 0.5, 8.6, 9.3, 9.8], "RPBE": [-0.1, 0.47, 8.9, 9.6, 10.1], "bonds_at_the_saddle": "C–H 1.45 Å", "log10_prefactor": 13.7}, {"step": "CH2CHCH* → CH2CHC* + H*", "times": "2", "rev-vdW-DF2": [-0.2, 0.31, 10.7, 11.1, 11.4], "r²SCAN+rVV10": [-0.25, 0.27, 11.2, 11.5, 11.8], "optB88-vdW": [-0.16, 0.38, 10.0, 10.6, 11.0], "RPBE": [-0.17, 0.35, 10.4, 10.9, 11.2], "bonds_at_the_saddle": "C–H 1.50 Å", "log10_prefactor": 13.9}, {"step": "CH2CCH* → CH2C* + CH*", "rev-vdW-DF2": [-0.63, 0.81, 4.8, 6.3, 7.3], "r²SCAN+rVV10": [-0.77, 0.75, 5.4, 6.8, 7.7], "optB88-vdW": [-0.58, 0.85, 4.3, 5.9, 7.0], "RPBE": [-0.63, 0.81, 4.8, 6.3, 7.3], "bonds_at_the_saddle": "C–C 2.22 Å", "log10_prefactor": 13.4}, {"step": "CH2CHC* → CHCHC* + H*", "times": "2", "rev-vdW-DF2": [0.11, 0.71, 6.8, 7.9, 8.7], "r²SCAN+rVV10": [0.0, 0.63, 7.6, 8.6, 9.3], "optB88-vdW": [0.18, 0.81, 5.6, 7.0, 7.9], "RPBE": [0.2, 0.8, 5.8, 7.1, 8.0], "bonds_at_the_saddle": "C–H 1.46 Å", "log10_prefactor": 14.1}, {"step": "CH2C* → CHC* + H*", "rev-vdW-DF2": [0.66, 1.44, -0.1, 2.3, 4.0], "r²SCAN+rVV10": [0.58, 1.46, -0.4, 2.0, 3.8], "optB88-vdW": [0.72, 1.5, -0.8, 1.7, 3.5], "RPBE": [0.75, 1.55, -1.3, 1.3, 3.1], "bonds_at_the_saddle": "C–H 1.60 Å", "log10_prefactor": 14.9}, {"step": "CHC* + CH* → CHCHC*", "rev-vdW-DF2": [0.0, 1.27, -0.5, 1.8, 3.4], "r²SCAN+rVV10": [0.08, 1.4, -1.9, 0.7, 2.5], "optB88-vdW": [-0.05, 1.25, -0.3, 2.0, 3.6], "RPBE": [-0.01, 1.27, -0.6, 1.8, 3.4], "bonds_at_the_saddle": "C–C 2.00 Å", "log10_prefactor": 13.0}, {"step": "2 H* → H2*", "times": "9/2", "rev-vdW-DF2": [0.96, 1.01, 4.0, 6.0, 7.3], "r²SCAN+rVV10": [1.18, 1.19, 2.2, 4.4, 6.0], "optB88-vdW": [0.88, 0.95, 4.7, 6.5, 7.8], "RPBE": [0.77, 0.93, 4.9, 6.7, 7.9], "bonds_at_the_saddle": "H–H 0.76 Å", "log10_prefactor": 14.9}, {"step": "H2* → H2(g)", "times": "9/2", "rev-vdW-DF2": [0.05, 0.05, 11.1, 11.0, 11.0], "r²SCAN+rVV10": [0.06, 0.06, 11.0, 10.9, 10.9], "optB88-vdW": [0.06, 0.06, 11.0, 10.9, 10.9], "RPBE": [-0.02, 0.0, 11.8, 11.6, 11.5], "log10_prefactor": 11.4}, {"step": "Ir* → Ir(s)", "reaction_energy_eV": {"rev-vdW-DF2": -1.83, "r²SCAN+rVV10": -1.93, "optB88-vdW": -1.73, "RPBE": -1.72}}]}, {"dose": "H2O", "sum": "3 CHCHC* + 18 H2O(g) → 9 CO2(g) + 21 H2(g)", "steps": [{"step": "CHCHC* → CHC* + CH*", "times": "3", "rev-vdW-DF2": [0.0, 1.27, 0.6, 2.9, 4.5], "r²SCAN+rVV10": [-0.08, 1.32, 0.2, 2.5, 4.1], "optB88-vdW": [0.05, 1.3, 0.4, 2.7, 4.3], "RPBE": [0.01, 1.29, 0.5, 2.8, 4.4], "bonds_at_the_saddle": "C–C 2.00 Å", "log10_prefactor": 14.1}, {"step": "H2O(g) → H2O*", "times": "18", "rev-vdW-DF2": [-0.53, 0.0, 5.3, 5.2, 5.2], "r²SCAN+rVV10": [-0.7, 0.0, 5.3, 5.2, 5.2], "optB88-vdW": [-0.52, 0.0, 5.3, 5.2, 5.2], "RPBE": [-0.08, 0.0, 3.5, 3.5, 3.6]}, {"step": "CHC* → CH* + C*", "times": "3", "rev-vdW-DF2": [-0.72, 0.72, 5.1, 6.4, 7.3], "r²SCAN+rVV10": [-0.79, 0.73, 5.1, 6.4, 7.3], "optB88-vdW": [-0.68, 0.74, 5.0, 6.3, 7.2], "RPBE": [-0.65, 0.76, 4.8, 6.1, 7.1], "bonds_at_the_saddle": "C–C 2.29 Å", "log10_prefactor": 12.8}, {"step": "H2O* → OH* + H*", "times": "18", "rev-vdW-DF2": [0.23, 0.79, 5.2, 6.3, 7.1], "r²SCAN+rVV10": [0.18, 0.86, 4.5, 5.7, 6.6], "optB88-vdW": [0.23, 0.81, 5.0, 6.2, 7.0], "RPBE": [0.38, 0.87, 4.4, 5.7, 6.6], "bonds_at_the_saddle": "O–H 1.48 Å", "log10_prefactor": 13.3}, {"step": "CH* + OH* → CHOH*", "times": "6", "rev-vdW-DF2": [0.32, 0.92, 3.3, 5.1, 6.3], "r²SCAN+rVV10": [0.46, 1.02, 2.3, 4.2, 5.5], "optB88-vdW": [0.25, 0.87, 3.8, 5.5, 6.6], "RPBE": [0.06, 0.84, 4.1, 5.7, 6.8], "bonds_at_the_saddle": "C–O 2.06 Å", "log10_prefactor": 13.1}, {"step": "CHOH* → HCO* + H*", "times": "6", "rev-vdW-DF2": [-0.3, 0.39, 10.2, 10.6, 11.0], "r²SCAN+rVV10": [-0.4, 0.44, 9.7, 10.2, 10.6], "optB88-vdW": [-0.29, 0.4, 10.1, 10.6, 10.9], "RPBE": [-0.14, 0.45, 9.6, 10.1, 10.5], "bonds_at_the_saddle": "O–H 1.40 Å", "log10_prefactor": 14.1}, {"step": "HCO* → CO* + H*", "times": "6", "rev-vdW-DF2": [-1.07, 0.51, 8.8, 9.6, 10.2], "r²SCAN+rVV10": [-1.16, 0.61, 7.7, 8.8, 9.5], "optB88-vdW": [-1.07, 0.5, 8.9, 9.7, 10.3], "RPBE": [-1.24, 0.36, 10.4, 10.9, 11.3], "bonds_at_the_saddle": "C–H 1.18 Å", "log10_prefactor": 14.1}, {"step": "OH* + C* → COH*", "times": "3", "rev-vdW-DF2": [-0.81, 0.9, 3.6, 5.3, 6.5], "r²SCAN+rVV10": [-0.68, 1.03, 2.3, 4.2, 5.5], "optB88-vdW": [-0.81, 0.89, 3.7, 5.4, 6.6], "RPBE": [-1.01, 0.8, 4.7, 6.2, 7.2], "bonds_at_the_saddle": "C–O 2.12 Å", "log10_prefactor": 13.2}, {"step": "COH* → CO* + H*", "times": "3", "rev-vdW-DF2": [-0.7, 1.08, 2.9, 4.6, 5.8], "r²SCAN+rVV10": [-0.79, 1.15, 2.1, 4.0, 5.3], "optB88-vdW": [-0.8, 1.11, 2.5, 4.3, 5.6], "RPBE": [-0.86, 1.13, 2.3, 4.1, 5.4], "bonds_at_the_saddle": "O–H 1.33 Å", "log10_prefactor": 14.1}, {"step": "OH* → H* + O*", "times": "9", "rev-vdW-DF2": [-0.26, 0.92, 4.7, 6.2, 7.2], "r²SCAN+rVV10": [-0.29, 1.03, 3.5, 5.2, 6.4], "optB88-vdW": [-0.25, 0.96, 4.4, 5.9, 7.0], "RPBE": [-0.2, 0.97, 4.2, 5.8, 6.8], "bonds_at_the_saddle": "O–H 1.43 Å", "log10_prefactor": 14.3}, {"step": "CO* + O* → CO2*", "times": "9", "rev-vdW-DF2": [0.8, 1.28, -0.9, 1.5, 3.2], "r²SCAN+rVV10": [0.99, 1.42, -2.3, 0.4, 2.2], "optB88-vdW": [0.75, 1.3, -1.0, 1.4, 3.0], "RPBE": [0.36, 1.35, -1.5, 1.0, 2.7], "bonds_at_the_saddle": "O–C 1.76 Å", "log10_prefactor": 12.8}, {"step": "CO2* → CO2(g)", "times": "9", "rev-vdW-DF2": [0.17, 0.17, 12.3, 12.5, 12.6], "r²SCAN+rVV10": [0.26, 0.26, 11.4, 11.7, 11.9], "optB88-vdW": [0.22, 0.22, 11.8, 12.0, 12.2], "RPBE": [-0.1, 0.0, 13.0, 13.1, 13.1], "log10_prefactor": 14.0}, {"step": "2 H* → H2*", "times": "21", "values": "as above"}, {"step": "H2* → H2(g)", "times": "21", "values": "as above"}]}]}, "competing_reactions": {"fastest_steps_of_each_reactant_and_ligand": {"Ir(CH2CHCH2)3*": [{"step": "Ir(CH2CHCH2)3* → Ir(CH2CHCH2)2* + CH2CHCH2*", "values": "as above"}, {"step": "Ir(CH2CHCH2)3* → Ir(CH2CHCH2)2(CH2CCH2)* + H*", "rev-vdW-DF2": [-2.81, 0.48, 9.4, 10.1, 10.7], "r²SCAN+rVV10": [-3.15, 0.42, 10.0, 10.6, 11.1], "optB88-vdW": [-2.63, 0.5, 9.1, 9.9, 10.5], "RPBE": [-1.61, 0.49, 9.2, 10.0, 10.5], "bonds_at_the_saddle": "C–H 1.83 Å", "log10_prefactor": 14.3}, {"step": "Ir(CH2CHCH2)3* → Ir(CH2CHCH2)2(CH2CHCH)* + H*", "rev-vdW-DF2": [-2.65, 0.33, 9.6, 10.1, 10.5], "r²SCAN+rVV10": [-3.02, 0.24, 10.6, 10.9, 11.2], "optB88-vdW": [-2.44, 0.4, 8.8, 9.5, 10.0], "RPBE": [-1.4, 0.85, 4.1, 5.6, 6.6], "bonds_at_the_saddle": "C–H 1.40 Å", "log10_prefactor": 13.0}, {"step": "Ir(CH2CHCH2)3* → Ir(CH2CHCH2)3(g)", "rev-vdW-DF2": [1.47, 1.47, 2.5, 5.2, 7.1], "r²SCAN+rVV10": [1.8, 1.8, -1.0, 2.3, 4.6], "optB88-vdW": [1.54, 1.54, 1.8, 4.6, 6.6], "RPBE": [-0.05, 0.0, 13.0, 13.1, 13.1], "log10_prefactor": 18.1}], "H2O*": [{"step": "H2O* → H2O(g)", "rev-vdW-DF2": [0.53, 0.53, 10.0, 10.8, 11.3], "r²SCAN+rVV10": [0.7, 0.7, 8.2, 9.3, 10.1], "optB88-vdW": [0.52, 0.52, 10.1, 10.9, 11.4], "RPBE": [0.08, 0.08, 13.0, 13.1, 13.1], "log10_prefactor": 15.5}, {"step": "H2O* + O* → 2 OH*", "rev-vdW-DF2": [0.49, 0.49, 6.8, 7.7, 8.4], "r²SCAN+rVV10": [0.47, 0.47, 7.0, 7.9, 8.5], "optB88-vdW": [0.48, 0.48, 6.8, 7.8, 8.4], "RPBE": [0.58, 0.58, 5.8, 6.9, 7.7], "bonds_at_the_saddle": "O–H 1.23 Å, H–O 1.20 Å", "log10_prefactor": 12.0}, {"step": "H2O* → OH* + H*", "values": "as above"}], "CH2CHCH2*": [{"step": "CH2CHCH2* → CH2CCH2* + H*", "values": "as above"}, {"step": "CH2CHCH2* → CH2CHCH* + H*", "rev-vdW-DF2": [-0.1, 0.47, 8.6, 9.2, 9.7], "r²SCAN+rVV10": [-0.18, 0.43, 9.0, 9.6, 10.0], "optB88-vdW": [-0.02, 0.59, 7.3, 8.2, 8.8], "RPBE": [-0.01, 0.57, 7.5, 8.3, 8.9], "bonds_at_the_saddle": "C–H 1.47 Å", "log10_prefactor": 13.3}]}, "the_precursor_alone": {"about": "One dose and purge of the precursor on the clean face at 400 °C, in rev-vdW-DF2's simulation.", "gases_given_off_less_taken_up_per_nm2": {"H2(g)": 6.5, "Ir(CH2CHCH2)3(g)": -1.4, "C2H2(g)": 1.1}, "left_on_each_nm2": {"CHCHC*": 2.8, "C*": 0.86, "CH*": 0.49, "C2*": 0.38, "CHC*": 0.086}, "one_of_its_routes": "Ir(CH2CHCH2)3(g) → Ir(s) + 3 CHCHC* + 9/2 H2(g)", "steps": [{"step": "Ir(CH2CHCH2)3(g) → Ir(CH2CHCH2)3*", "values": "as above"}, {"step": "Ir(CH2CHCH2)3* → Ir(CH2CHCH2)2* + CH2CHCH2*", "values": "as above"}, {"step": "Ir(CH2CHCH2)2* → Ir(CH2CHCH2)(CH2CHCH)* + H*", "values": "as above"}, {"step": "Ir(CH2CHCH2)(CH2CHCH)* → Ir(CH2CHCH2)* + CH2CHCH*", "values": "as above"}, {"step": "Ir(CH2CHCH2)* → Ir(CH2CHCH)* + H*", "values": "as above"}, {"step": "Ir(CH2CHCH)* → Ir* + CH2CHCH*", "values": "as above"}, {"step": "CH2CHCH2* → CH2CCH2* + H*", "values": "as above"}, {"step": "CH2CCH2* → CH2CCH* + H*", "values": "as above"}, {"step": "CH2CHCH* → CH2CHC* + H*", "times": "2", "values": "as above"}, {"step": "CH2CCH* → CH2C* + CH*", "values": "as above"}, {"step": "CH2CHC* → CHCHC* + H*", "times": "2", "values": "as above"}, {"step": "CH2C* → CHC* + H*", "values": "as above"}, {"step": "CHC* + CH* → CHCHC*", "values": "as above"}, {"step": "2 H* → H2*", "times": "9/2", "values": "as above"}, {"step": "H2* → H2(g)", "times": "9/2", "values": "as above"}, {"step": "Ir* → Ir(s)", "values": "as above"}]}, "by_thermodynamics": {"about": "Each reactant's most favourable overall reaction by itself or with the film, whatever its rate, among the calculated solids and this network's gases, by rev-vdW-DF2's free energy at 300 °C.", "Ir(CH2CHCH2)3": {"reaction": "Ir(CH2CHCH2)3(g) → Ir(s) + 21/4 C(s) + 15/4 CH4(g)", "electronic energy, and free energy at 200, 300 and 400 °C with each gas at 1 bar, in eV": {"rev-vdW-DF2": [-5.59, -7.32, -7.64, -7.96], "r²SCAN+rVV10": [-5.74, -7.47, -7.79, -8.11], "optB88-vdW": [-5.63, -7.36, -7.69, -8.0], "RPBE": [-5.03, -6.76, -7.09, -7.4]}, "agreement": "The functionals agree on the sign at 300 °C, where they differ by up to 0.70 eV, or 9% of its mean size."}, "H2O": "none"}, "decomposition_in_the_gas": {"method": "Single points in Gaussian bases in our DFT code, on PBE0-D3(BJ) structures, for the single steps that a search with the learned potential OrbMol-v2 found likeliest. Saddles have transition-state theory's rates, and bonds that break without one a ceiling, from rejoining at every collision. The rates are for 10 Pa of the vapour in 100 Pa of N2, and are forward ones alone, so less is lost where the products rejoin. Surfaces, chains and routes of several steps aren't counted, and can be far faster. Against 5 measured rates of silanes' and aluminium alkyls' eliminations at high pressure, the rates were off by a mean factor of 18.1 in ωB97M-V, 19.8 in PBE0-D3(BJ) and 86.0 in r²SCAN-D4. As free-energy barriers, in ωB97M-V, 8 differences between them of over 0.2 eV (0.68 on average) were 29% off, and 100% had the right sign. So ωB97M-V missed our pass mark (tenfold, with differences under 50% off and 85% right in sign). No transition metal's rate was checked, nor the slowing at low pressure. These rates aren't in the simulation.", "Ir(CH2CHCH2)3": {"no_result": "It isn't given here."}, "H2O": {"fastest_at_400_°C": "H2O → OH + H", "log10 of a ceiling on the calculated channels' forward rate per second at 200, 300 and 400 °C": {"ωB97M-V": [-45.4, -36.0, -29.4], "PBE0-D3(BJ)": [-44.1, -35.0, -28.5], "r²SCAN-D4": [-44.1, -34.9, -28.5], "ωB97M(2)": [-45.7, -36.3, -29.6], "CCSD(T)": [-45.7, -36.3, -29.6]}}}}, "simulated_growth": {"about": "Simulated every 25 °C. Growth is the metal's atoms a nm² in the last cycle, and counts from 0.15. It's unlimited, as in chemical vapour deposition, if it's over 30 or if a dose of the precursor by itself still deposits over a quarter as much after 200 to 1,900 s of it, on the shared steps, which lack any traps or routes that this cycle's add. That deposit may then still be changing, by tenfold or more. What one reactant deposits otherwise is named at about that share, and etching is a net loss of the metal. Such rates assume an endless supply of gas. Self-limited growth needn't be saturated, since the cycle may clear the residues that stop a reactant by itself. A window is where growth is self-limited, the metal's share of the deposit is within 9 at.% of the film's, the precursor doesn't go on depositing with its residues, and no foreign solid is named. One is named only if it's favoured at the end of every dose (in unlimited growth, of the precursor's), among the elements and the incomplete set of compounds, nearly all binary, that were calculated. The face also has to hold over one atom a nm² of each of its foreign elements, even if only in whole ligands, so a solid may be favoured within a window too. Of several, the one that gains most for each of its atoms is named, though another may be more stable. Wherever growth passed those tests as self-limited, up to five cycles were also run with the precursor's dose 100 times as long, and likewise with that of any co-reactant with Al or Zn. The precursor's part of a deposit is its metal, and that co-reactant's is all the rest. Unless that part was then under 4.5 atoms a nm², or under 7.5 times the usual growth, whole runs followed with the dose 10 and 100 times as long, and one that swings gives its mean. A rise from one length to the next is steep if each usual dose's length adds over 0.15 atoms a nm², and over a quarter of the usual growth. Growth doesn't count as self-limited where that part passes 45 atoms a nm² (80 for the precursor on a metal, with a co-reactant of Si or B, or with one of Al or Zn where the precursor alone deposits under 0.15) with or after a steep rise, even if it then levels off. Where the hundredfold dose gave under 45, but over 13.5 and over 22.5 times the usual growth, a dose 1,000 times as long was run too, which counts only if its own rise is steep. All those runs start from the clean face, which a longer dose can poison sooner, so a rise can be missed. The amounts are given up to 400 °C, and not for the further runs. All four functionals put every checked deposition from a halide, a carbonyl or RuO4 too far uphill, by about half of its enthalpy's mean size, so a lack of growth, or etching, may be false even where they agree.", "doubt": "As the precursor lands, a ligand already lets go of much of its hold on the metal, so its binding includes that, and its first barriers aren't those of the whole molecule. Whether a search finds such a form is partly chance, and can make similar precursors' binding differ by over 2 eV. The precursor's carbon has no sink in the model's main runs, so any that stays shuts the face, and limits the growth by assumption. A lack of deposition by the precursor alone, or a window's upper end, is therefore no sign that it's stable. In the other limit, if its carbon can also become graphite with no barrier, which may be too easy, the precursor alone first goes on depositing at 200 °C in rev-vdW-DF2. Only bare C atoms and chains become graphite, so any other fragments can jam the face, and delay that by over 100 K. Whether rev-vdW-DF2 has a window rests on which adsorbates are assumed to crowd each other.", "rev-vdW-DF2": {"°C": [100, 150, 200, 250, 300, 350, 400], "Ir in a cycle": [0, 0, 0.65, 1.3, 1.4, 1.5, 1.8], "Ir from the precursor alone, with no sink for its carbon": [0, 0, 0.0084, 0.017, 0.035, 0.084, 0.23], "Ir from the precursor alone, if its residues can form solids, and its carbon graphite, with no barrier": [0, 0, 2.0, 4.4, 37, 570, 6700], "atoms a nm² in a cycle with longer doses of Ir(CH2CHCH2)3": {"375 °C": {"times as long": [1, 10, 100], "Ir": [1.6, 2.7, 13]}, "400 °C": {"times as long": [1, 10, 100], "Ir": [1.8, 3.4, 20]}}, "C left in broken ligands by its first dose": [9.0, 12, 12, 12, 12, 11, 10], "at_150_°C_where_the_cycles_give_no_growth": {"left_on_each_nm2": {"O*": 5.3, "CHCHC*": 4.1}, "most_limiting_step": "CHCHC* → CHC* + CH*, in the dose and purge of H2O. Its barrier on the bare face is 1.27 eV. Made ten times faster both ways, it raises the growth a few cycles later from 0.0018 to 0.0054, the most of 32 tried that pile up no residue. Over the last 20 of 200 more cycles the mean growth is 0.032 with that haste, and 0.0018 without."}}, "r²SCAN+rVV10": {"outcomes": {"50 to 200 °C": "no growth of Ir, with solid C favoured", "225 °C": "self-limited growth, with solid C favoured", "250 to 300 °C": "self-limited growth", "325 to 650 °C": "unlimited growth, with solid C favoured"}, "°C": [100, 150, 200, 250, 300, 350, 400], "Ir in a cycle": [0, 0, 0.0084, 1.5, 1.5, 1.9, 2.4], "Ir from the precursor alone, with no sink for its carbon": [0.028, 0, 0, 0.026, 0.2, 0.69, 1.1], "Ir from the precursor alone, if its residues can form solids, and its carbon graphite, with no barrier": [0.028, 0, 0, 1.7, 4.9, 49, 570], "atoms a nm² in a cycle with longer doses of Ir(CH2CHCH2)3": {"300 °C": {"times as long": [1, 10, 100], "Ir": [1.5, 1.9, 17]}}, "C left in broken ligands by its first dose": [8.7, 12, 13, 12, 12, 12, 12], "at_200_°C_where_the_cycles_give_no_growth": {"left_on_each_nm2": {"O*": 6.6, "CHCHC*": 4.4}, "most_limiting_step": "CHCHC* → CHC* + CH*, in the dose and purge of H2O. Its barrier on the bare face is 1.32 eV. Made ten times faster both ways, it raises the growth a few cycles later from 0.0084 to 0.15, the most of 34 tried that pile up no residue. Over the last 20 of 200 more cycles the mean growth is 0.15 with that haste, and 0.0084 without."}}, "optB88-vdW": {"outcomes": {"50 to 150 °C": "no growth of Ir, with solid C favoured", "175 to 200 °C": "self-limited growth, with solid C favoured", "225 to 375 °C": "self-limited growth", "400 to 650 °C": "unlimited growth, with solid C favoured"}, "°C": [100, 150, 200, 250, 300, 350, 400], "Ir in a cycle": [0, 0, 0.89, 1.3, 1.4, 1.7, 2.1], "Ir from the precursor alone, with no sink for its carbon": [0, 0, 0, 0.0094, 0.035, 0.14, 0.59], "Ir from the precursor alone, if its residues can form solids, and its carbon graphite, with no barrier": [0, 0.0062, 0.85, 4.1, 30, 450, 5000], "atoms a nm² in a cycle with longer doses of Ir(CH2CHCH2)3": {"350 °C": {"times as long": [1, 10, 100], "Ir": [1.7, 2.8, 13]}, "375 °C": {"times as long": [1, 10, 100], "Ir": [1.9, 3.9, 24]}}, "C left in broken ligands by its first dose": [8.8, 12, 12, 12, 12, 11, 9.3], "at_150_°C_where_the_cycles_give_no_growth": {"left_on_each_nm2": {"O*": 5.7, "CHCHC*": 3.9}, "most_limiting_step": "CHCHC* → CHC* + CH*, in the dose and purge of H2O. Its barrier on the bare face is 1.30 eV. Made ten times faster both ways, it raises the growth a few cycles later from 0.0022 to 0.099, the most of 33 tried that pile up no residue. Over the last 20 of 200 more cycles the mean growth is 0.11 with that haste, and 0.0022 without."}}, "RPBE": {"outcomes": {"50 to 650 °C": "no growth of Ir"}, "°C": [100, 150, 200, 250, 300, 350, 400], "Ir in a cycle": [0, 0, 0, 0, 0, 0, 0], "Ir from the precursor alone, with no sink for its carbon": [0, 0, 0, 0, 0, 0, 0], "Ir from the precursor alone, if its residues can form solids, and its carbon graphite, with no barrier": [0, 0, 0, 0, 0, 0, 0], "C left in broken ligands by its first dose": [0, 0, 0, 0, 0, 0.0058, 0.012], "at_400_°C_where_the_cycles_give_no_growth": {"left_on_each_nm2": {"O*": 3.7}, "most_limiting_step": "Ir(CH2CHCH2)3* → Ir(CH2CHCH2)2(CH2CCH2)* + H*, in the dose and purge of Ir(CH2CHCH2)3. Its barrier on the bare face is 0.49 eV. Made ten times faster both ways, it raises the growth a few cycles later from 0.0013 to 0.013, the most of 28 tried that pile up no residue. Over the last 20 of 200 more cycles the mean growth is 0.013 with that haste, and 0.0013 without."}}, "rev-vdW-DF2, if every adsorbate crowds every other": {"50 to 300 °C": "no growth of Ir, with solid C favoured", "325 to 650 °C": "unlimited growth, with solid C favoured"}}, "one_simulated_cycle": {"about": "Cycle 3 of rev-vdW-DF2's simulation at 325 °C, on each nm². Only the largest amounts are given.", "doses": [{"dose": "Ir(CH2CHCH2)3", "gases_given_off_less_taken_up": {"H2(g)": 4.2, "H2O(g)": 2.8, "Ir(CH2CHCH2)3(g)": -1.4, "CO2(g)": 1.2, "CO(g)": 0.58, "C2H2(g)": 0.073}, "left_after_its_purge": {"CHCHC*": 3.3, "O*": 0.98, "CH*": 0.94, "C*": 0.19}}, {"dose": "H2O", "gases_given_off_less_taken_up": {"H2(g)": 31, "H2O(g)": -27, "CO2(g)": 10, "CO(g)": 0.84}, "left_after_its_purge": {"O*": 6.7}}]}, "simulated_window_up_to_400_°C": {"rev-vdW-DF2": "250 to 400 °C", "r²SCAN+rVV10": "250 to 300 °C", "optB88-vdW": "225 to 375 °C", "RPBE": "none", "agreement": "The functionals disagree on whether there is one.", "rev-vdW-DF2, if every adsorbate crowds every other": "none", "what the precursor's own deposition leaves of each window if its carbon can also become graphite with no barrier": {"rev-vdW-DF2": "none", "r²SCAN+rVV10": "none", "optB88-vdW": "none"}, "caveat": "Within rev-vdW-DF2's window, a long dose of the precursor by itself favours solid C. It might go on decomposing on that solid, which the model can't show, so a real window may end far lower.", "solids_within_a_cycle": "At 325 °C rev-vdW-DF2 favours solid C after Ir(CH2CHCH2)3, by 1.13 eV an atom. The model keeps such atoms on top, for another dose to remove, so a real film may be less pure, or that solid.", "self-limited growth, without the window's other conditions": {"rev-vdW-DF2": "175 to 400 °C", "r²SCAN+rVV10": "225 to 300 °C", "optB88-vdW": "175 to 375 °C", "RPBE": "none"}}}